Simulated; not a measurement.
{"formula": "NaAgZr2F11", "space_group": "P-1", "property": "refractive index and optical absorption", "method": {"name": "r²SCAN by independent particles, moved to HSE06's gap, without excitons, local fields, phonons or spin–orbit coupling", "program": "dft", "known_error": "We have no test on magnets, and in our tests on 54 other crystals with direct gaps over 1.2 eV, it missed the refractive index measured below the gap by 3% on average."}, "notes": ["The onsets share the error of HSE06's gap. We have no test on such magnets, and in our tests on 44 magnetic insulators of 3d metals HSE06 missed the measured gap by 0.7 eV on average.", "Coordinates of k are in the reciprocal axes of the conventional cell.", "The remaining notes are on the crystal's structure and ground state.", "r²SCAN can choose the wrong magnetic order, or give one to a crystal that really has none."], "caution": "Some of these results are doubtful; see the notes after them.", "values": {"refractive_index_at_long_wavelengths": 1.52, "electronic_permittivity": 2.3, "refractive_index_at_589_nm": 1.54, "refractive_index_at_589_nm_by_polarisation": {"at 56° from b": 1.48, "at 39° from b": 1.55, "at 37° from a": 1.58}, "birefringence_at_long_wavelengths": 0.08, "birefringence_at_589_nm": 0.098, "abbe_number": 28, "onset_of_direct_absorption_at_1_per_μm_eV": 3.16, "onset_above_band_gap_eV": 0.07, "onset_of_direct_absorption_at_10_per_μm_eV": 5.15, "direct_absorption_at_589_nm_per_μm": 0, "efficiency_of_an_ideal_solar_cell_0.5_μm_thick_by_direct_absorption_percent": 1.1}, "structure": {"cell": {"a": 5.563, "b": 5.894, "c": 7.83, "alpha": 111.41, "beta": 95.78, "gamma": 105.88}, "sites": [["Na", "1a", 0, 0, 0], ["Ag", "1g", 0, 0.5, 0.5], ["Zr", "2i", 0.4906, 0.2631, 0.7695], ["F", "1f", 0.5, 0, 0.5], ["F", "2i", 0.2236, 0.9351, 0.7385], ["F", "2i", 0.2744, 0.5089, 0.3413], ["F", "2i", 0.2248, 0.8069, 0.1163], ["F", "2i", 0.2029, 0.3566, 0.6615], ["F", "2i", 0.3568, 0.3395, 0.0265]], "relaxed_in": "r²SCAN", "starting_structure": "a measured one from the Crystallography Open Database"}, "ground_state": {"method": "r²SCAN", "program": "dft", "energy_above_hull_meV_per_atom": 26, "magnetic_order": "ferromagnetic", "kind_of_order_is_decided_in_this_method": false}, "notes_on_the_results": {"notes": ["Every transition is moved up by 1.94 eV, which makes the least direct gap 3.16 eV, as in HSE06. The band gap in HSE06 is 3.09 eV, and without phonons nothing is absorbed between the two.", "The transition across r²SCAN's least direct gap, at a point near k = (0, 0.22, −0.02), is weak: its Kane energy 2|p|²/m is 0.04 eV, as a mean over polarisations. No transition at that point up to 3.0 eV higher has a mean Kane energy of 1 eV.", "Some polarisation reaches 1 per μm at 3.16 eV, but from 3.35 to 4.27 eV none does, and only at 5.03 eV do they all. The first polarisation lies at 52° from b and the last at 64° from a, 49° apart. In between, the strongest absorption falls back to 0.00 per μm, at 3.48 eV.", "Up to 10 eV, the mean ε₂, smoothed, has peaks of 1.1 at 6.0 eV and 0.35 at 7.5 eV.", "Sunlight (AM1.5G) offers 1.4 mA/cm² above the band gap of 3.09 eV, of which a film 500 nm thick on a mirror, with no reflection at its front, absorbs 0.4 by direct transitions. With only the radiative loss of a perfect absorber with that gap, a film's efficiency would be 1.1%. That is as uncertain as the absorption near the edge.", "The shift exceeds the gap that it corrects, so the strength of the absorption near the edge is uncertain. Where that absorption is strong, the index is uncertain too, even at long wavelengths. In a magnet one shift for all transitions is crude, and those within an ion's own shell, which colour many such crystals, are missing.", "A weaker band lies below the main absorption, and the onset at 1 per μm may be either's.", "The remaining notes are on the crystal's structure and ground state.", "The crystal's relaxation moved far from the starting structure.", "The magnetic order is undecided, since the lowest states are too close to rank with confidence.", "Without a U, the gap in r²SCAN of a compound with moments on an open d shell can be several times too narrow."]}, "run_times": {"this_property": ["HSE06 single point with band energies (15 atoms, 40 k-points, bands at 6 k-points, spin-polarised): 56 s on 16 vCPUs (AMD EPYC).", "r²SCAN single point with independent-particle optics, 2 runs (15 atoms, 192 k-points, spin-polarised): 48 s (1 k-point for the optics, 30 empty bands) and 15 min (58 empty bands) on 16 vCPUs (AMD EPYC).", "Together these used 4.6 vCPU-hours."]}}